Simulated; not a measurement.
{"formula": "SrSmCuTe3", "space_group": "Cmcm", "property": "band gap", "method": {"name": "HSE06, without phonons or spin–orbit coupling, but for the values that name the coupling", "program": "our DFT code", "known_error": "In our tests on 80 compounds of Cu or Ag, HSE06 missed the measured gap by 0.35 eV on average, and was usually too narrow."}, "notes": ["Real 4f levels can lie within the gap, and absorb light below it.", "Coordinates of k are in the reciprocal axes of the conventional cell.", "The remaining notes are on the crystal's structure and ground state.", "Sm is calculated as trivalent, with its 4f electrons held in the core, so their moment and levels are left out. Its PAW file is pslibrary's, regenerated with an added f projector that was set by agreement with VASP.", "Sm's empty 4f level may really lie below the conduction band, and narrow the gap.", "The ground state's values with spin–orbit coupling are our DFT code's without it, plus the changes that VASP finds in r²SCAN, since our DFT code can't add it with our PAW files that hold 4f electrons in the core."], "caution": "The crystal's structure or ground state is in some doubt; see the notes after the results.", "structure": {"cell": {"a": 4.355, "b": 14.455, "c": 11.468}, "sites": [["Sr", "4c", 0, 0.2467, 0.25], ["Sm", "4a", 0, 0, 0], ["Cu", "4c", 0, 0.5292, 0.25], ["Te", "4c", 0, 0.9208, 0.25], ["Te", "8f", 0, 0.3572, 0.5699]], "relaxed_in": "r²SCAN+rVV10", "starting_structure": "a calculated one, made by putting other elements into a structure from the Materials Project or the Crystallography Open Database and relaxing it with the learned potential PET-OMat"}, "values": {"band_gap_eV": 1.12, "gap_type": "indirect", "valence_top_at": "Γ", "conduction_bottom_at": "zone-boundary point k = (0, 1, 0)", "least_direct_gap_eV": 1.44, "least_direct_gap_at": "zone-boundary point k = (0, 1, 0)", "band_gap_with_spin_orbit_eV": 0.92, "least_direct_gap_with_spin_orbit_eV": 1.27}, "ground_state": {"method": "r²SCAN+rVV10", "program": "our DFT code", "energy_above_hull_meV_per_atom": 0, "band_gap_eV": 0.77, "band_gap_with_spin_orbit_eV": 0.56, "magnetic_order_without_4f_moments": "none"}, "notes_on_the_results": {"notes": ["The gap with spin–orbit coupling is HSE06's, less the 0.20 eV that the coupling takes from the gap in VASP's r²SCAN on this structure. That is only an estimate, and may be too wide, since VASP's band edges weren't searched for. The least direct gap with it is estimated in the same way. The coupling can't be added in our DFT code, since our PAW files with 4f electrons in the core are only scalar-relativistic.", "The remaining notes are on the crystal's structure and ground state.", "The ground state's band edges weren't searched for again with spin–orbit coupling, so its gap with that may be too wide."]}, "run_times": {"this_property": ["Our DFT code, HSE06 single point, 2 runs (12 atoms, 48 k-points): 74 s to 2.3 min each on 16 vCPUs."]}}